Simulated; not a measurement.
{"formula": "C8H10F3N3O3", "space_group": "P-1", "property": "spin–orbit splittings at the band edges", "method": {"name": "r²SCAN with spin–orbit coupling", "program": "dft", "known_error": "In our tests on 11 semiconductors with no atom heavier than tellurium, r²SCAN's split-off energies were typically 5% under the measured ones (in Carrier and Wei, arXiv:cond-mat/0403409), while its gaps are usually too narrow, and its spin splittings have had only one test against measurement (Sakano et al., arXiv:1205.3005)."}, "notes": ["The bands, and so the gap, were made self-consistent with spin–orbit coupling, with no atom moved.", "The crystal has an inversion, which with time reversal keeps every level twofold, so no band's spins are split.", "Coordinates of k are in the reciprocal axes of the conventional cell.", "The remaining notes are on the crystal's structure and ground state.", "In a crystal of molecules, the gap in r²SCAN+rVV10 was typically 35 to 45% narrower than by G₀W₀ in our tests."], "values": {"r²SCAN_gap_without_the_coupling_eV": 3.63, "r²SCAN_gap_with_the_coupling_eV": 3.63, "valence_top_at": "zone-boundary point k = (0.5, 0, 0)", "conduction_bottom_at": "zone-boundary point k = (0.5, 0, −0.5)", "valence_spin_splitting_meV": 0, "valence_spin_splitting_coefficient_α_eV_Å": 0, "conduction_spin_splitting_meV": 0, "conduction_spin_splitting_coefficient_α_eV_Å": 0}, "structure": {"cell": {"a": 4.751, "b": 10.64, "c": 10.865, "alpha": 107.39, "beta": 96.93, "gamma": 98.84}, "sites": [["C", "2i", -0.0074, 0.0801, 0.3252], ["C", "2i", 0.0854, 0.6908, 0.9213], ["C", "2i", 0.1221, 0.5416, 0.7149], ["C", "2i", 0.1438, 0.4006, 0.0724], ["C", "2i", 0.2041, 0.8237, 0.0222], ["C", "2i", 0.2204, 0.1906, 0.3058], ["C", "2i", 0.2285, 0.5212, 0.1792], ["C", "2i", 0.4511, 0.2687, 0.7155], ["H", "2i", 0.1126, 0.832, 0.1106], ["H", "2i", 0.1522, 0.9038, 0.9852], ["H", "2i", 0.1917, 0.4293, 0.5403], ["H", "2i", 0.256, 0.3827, -0.0101], ["H", "2i", 0.2505, 0.2199, 0.7342], ["H", "2i", 0.3923, 0.7294, 0.8079], ["H", "2i", 0.388, 0.7945, 0.2894], ["H", "2i", 0.4291, 0.588, 0.6095], ["H", "2i", 0.4394, 0.8403, 0.0463], ["H", "2i", 0.4153, 0.2918, 0.6247], ["O", "2i", 0.278, 0.3001, 0.3969], ["O", "2i", 0.3236, 0.1571, 0.2037], ["O", "2i", 0.4537, 0.6091, 0.1738], ["N", "2i", 0.0993, 0.5508, 0.2818], ["N", "2i", 0.2155, 0.6607, 0.8144], ["N", "2i", 0.2567, 0.5185, 0.6139], ["F", "2i", 0.1748, 0.87, 0.5896], ["F", "2i", 0.1281, 0.996, 0.371], ["F", "2i", 0.1828, 0.9952, 0.7883]], "relaxed_in": "r²SCAN+rVV10", "starting_structure": "a measured one from the Crystallography Open Database"}, "ground_state": {"method": "r²SCAN+rVV10", "program": "dft", "energy_above_hull_meV_per_atom": 228, "magnetic_order": "none"}, "notes_on_the_results": {"notes": ["Without the coupling, neither edge is a threefold level that lies clear of the other bands, so no split-off energy is given.", "The remaining notes are on the crystal's structure and ground state.", "Its volume ends 6% smaller than in the measured structure from which it began. The calculation leaves out thermal and zero-point expansion."]}, "run_times": {"this_property": ["r²SCAN single point, 2 runs (54 atoms): 5 s (20 k-points) and 11 s (84 k-points) on 16 vCPUs (AMD EPYC).", "r²SCAN single point with band energies, 2 runs (54 atoms, 20 k-points): 14 s (bands at 94 k-points) and 23 s (bands at 37 k-points) on 16 vCPUs.", "r²SCAN+SOC single point with band energies (54 atoms, 20 k-points, with a search for the band edges over many further k-points): 50 s on 16 vCPUs (Intel Xeon).", "Together these used 27 vCPU-minutes."]}}